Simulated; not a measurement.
{"formula": "ZnNiTiO4", "space_group": "P4_122", "property": "orbital make-up of the electronic states", "method": {"name": "r²SCAN+U (U = 2.4 eV on Ni and 1.4 eV on Ti), with Löwdin's projections of the states", "program": "our DFT code", "known_error": "In our tests on eleven compounds of Cr to Ni, VASP's U, which acts on other orbitals than our DFT code's, gave the d states 1 to 9 points more of the valence edge, in one made the lowest empty state another band's, and moved the d states' centre up by up to 0.4 eV and the anion's p down by up to 0.6 in the five where those were compared, while another choice of orbitals often changes a share by 10 to 60% of itself."}, "notes": ["Our DFT code projects the states on free atoms' orbitals, made orthogonal by Löwdin's method, and our own script averages over energy, so counts and shares are approximate.", "A shell's centre is the mean energy of the middle 80% of its filled states, over all its element's atoms, and its marks are the means around their 10% and 90% points. Its count includes its share of the bonds, so a formally empty shell has one too.", "What a shell has below the lowest energy that is counted, as in the 2s bands of N, O and F, is left out, so its count can be short.", "In our tests against measurement (in arXiv:1505.05245 and arXiv:2007.11150), r²SCAN put the d states of Zn and Cd 1.6 to 3.2 eV too high.", "Energies are from the valence-band top, and states are counted down to −12 eV, or −17 for Zn 3d. A shell may have gaps between its marks, so its centre is a mean and needn't be a level. Weight in a distant band can pull a mark far out, and the centre too.", "The U lowers the filled states of the shell that it acts on and raises the empty ones, so these figures depend on its size.", "The shares of the highest filled and the lowest empty state are means over any states that are degenerate with them. Those within 0.3 eV can differ, since a flatter band nearby can outweigh that state.", "The rest of the states lies in shells that aren't named, such as most elements' outer s, or in no orbital, as between the atoms. Most metals' empty p shells aren't projected on, so their neighbours' counts and shares take in part of that weight.", "The remaining notes are on the crystal's structure and ground state.", "In our tests on oxides of divalent Mn or Ni, the gap in r²SCAN with a U was mostly too narrow, by up to 1.8 eV.", "r²SCAN+U can choose the wrong magnetic order, or give one to a crystal that really has none."], "values": {"filled_shells": {"Zn 3d": {"electrons_per_atom": 9.9, "centre_eV": -4.57, "lower_mark_eV": -5.6, "upper_mark_eV": -2.3}, "Ni 3d": {"electrons_per_atom": 8.2, "centre_eV": -2.41, "lower_mark_eV": -5.1, "upper_mark_eV": -0.6}, "Ti 3d": {"electrons_per_atom": 1.9, "centre_eV": -3.7, "lower_mark_eV": -5.7, "upper_mark_eV": -1.6}, "O 2p": {"electrons_per_atom": 5.1, "centre_eV": -3.02, "lower_mark_eV": -5.5, "upper_mark_eV": -0.7}}, "shares_within_0.3_eV_of_the_valence_band_top_percent": {"O 2p": 67, "Ni 3d": 25, "Zn 3d": 3, "Ti 3d": 3, "the rest": 2}, "shares_within_0.3_eV_of_the_conduction_band_bottom_percent": {"Ti 3d": 78, "O 2p": 9, "Ni 3d": 1, "the rest": 12}, "shares_of_the_highest_filled_state_percent": {"O 2p": 70, "Ni 3d": 23, "Ti 3d": 3, "Zn 3d": 3, "the rest": 1}, "shares_of_the_lowest_empty_state_percent": {"Ti 3d": 75, "O 2p": 6, "Ni 3d": 1, "the rest": 18}}, "structure": {"cell": {"a": 5.955, "c": 8.371}, "sites": [["Zn", "4c", 0.2508, 0.2508, 0.375], ["Ni", "4a", 0, 0.2498, 0], ["Ti", "4b", 0.5, 0.2347, 0], ["O", "8d", 0.0236, 0.261, 0.7529], ["O", "8d", 0.2622, 0.4836, 0.9842]], "relaxed_in": "r²SCAN+U (U = 2.4 eV on Ni and 1.4 eV on Ti)", "starting_structure": "a guess, made by putting other elements into another crystal's structure, and relaxing or resizing it with learned potentials"}, "ground_state": {"method": "r²SCAN+U", "program": "our DFT code", "energy_above_hull_meV_per_atom": 0, "magnetic_order": "antiferromagnetic"}, "run_times": {"this_property": ["Our DFT code, r²SCAN+U single point with density of states (56 atoms, 3×3×3 k-mesh, 7×7×7 k-mesh for the density of states, spin-polarised): 3.2 min on 16 vCPUs (AMD EPYC)."]}}